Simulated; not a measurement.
{"formula": "HgAlF5", "space_group": "Immm", "property": "band gap", "method": {"name": "HSE06, without phonons or spin–orbit coupling, but for the values that name the coupling", "program": "dft"}, "notes": ["The change that spin–orbit coupling makes to the gap is from HSE06 made self-consistent with it.", "Coordinates of k are in the reciprocal axes of the conventional cell."], "structure": {"cell": {"a": 3.678, "b": 6.603, "c": 7.914}, "sites": [["Hg", "2a", 0, 0, 0], ["Al", "2c", 0.5, 0.5, 0], ["F", "2d", 0.5, 0, 0.5], ["F", "4h", 0, 0.2743, 0.5], ["F", "4i", 0, 0, 0.2751]], "relaxed_in": "r²SCAN", "starting_structure": "a calculated one, made by putting other elements into a structure from the Materials Project or the Crystallography Open Database and relaxing it with the learned potential PET-OMat"}, "values": {"band_gap_eV": 4.91, "gap_type": "indirect", "valence_top_at": "zone-boundary point k = (0.5, 0.5, 0)", "conduction_bottom_at": "Γ", "least_direct_gap_eV": 5.1, "least_direct_gap_at": "Γ", "band_gap_with_spin_orbit_eV": 4.77, "least_direct_gap_with_spin_orbit_eV": 4.94}, "ground_state": {"method": "r²SCAN", "program": "dft", "energy_above_hull_meV_per_atom": 46, "band_gap_eV": 3.48, "band_gap_with_spin_orbit_eV": 3.34, "magnetic_order": "none"}, "notes_on_the_results": {"on_the_method": {"known_error": "In our tests on ten ionic halides to which it gave 4 to 6 eV, HSE06 was 1.1 to 2.6 eV narrower than the measured band gap."}}, "run_times": {"this_property": ["HSE06 single point with band energies, 2 runs (7 atoms): 3 s (45 k-points, bands at 1 k-point) and 6 s (75 k-points, bands at 6 k-points) on 16 vCPUs.", "HSE06+SOC single point with band energies (7 atoms, 45 k-points, bands at 1 k-point): 17 s on 16 vCPUs (AMD EPYC).", "Together these used 6.9 vCPU-minutes."]}}